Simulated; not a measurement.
{"fragment": "SiH2Cl2", "formula": "SiH2Cl2", "covered_by": "PF3*, 3 in the cell, or 2.6 a nm²", "face": "NiSi(111)", "about": "Part of a network of reactions for the thermal atomic layer deposition of NiSi on itself. The slab was cut from the crystal at rev-vdW-DF2's lattice (a = 5.156, b = 3.364, c = 5.600 Å), and is 8.2 Å thick, with its lowest 57% of atoms held and Ni and Si outermost. In rev-vdW-DF2 it had the lowest surface energy, by only 1 to 3%, of 39 endings of 9 low-index faces that aren't polar, each in its smallest cell, at chemical potentials midway between those of the film's equilibria with its two neighbouring solids. In rev-vdW-DF2's tests of this slab with Cl, CO and an adatom, a finer k-mesh than the energies' moved an energy of adsorption by up to 0.01 eV (0.8%), a wider cell (where the site was the same) by 0.009 eV (0.7%), and more held layers by 0.03 eV (2.3%), where the percentages are of those energies' mean size.", "method": "Plane-wave PAW DFT in our DFT code. rev-vdW-DF2 made the structures and vibrations, from starts that learned potentials proposed, and r²SCAN+rVV10, optB88-vdW and RPBE are single points on those structures. optB88-vdW is close kin to rev-vdW-DF2, so their agreement shows little. RPBE has no dispersion, so it binds large fragments too weakly, to the slab and to each other. A star marks what is adsorbed. Energies are electronic, with no zero-point energy unless they say so. PET-MAD ran with D3 dispersion. The slab is Ni42Si48, with its lowest 51 atoms held, in a cell of 1.16 nm² by 27.5 Å, with a dipole correction. Its k-mesh is 2×2 shifted for structures and 3×3 shifted for energies, which are extrapolated from a Gaussian smearing of 0.2 eV. Each energy had a search for lower electronic states. rev-vdW-DF2's also tested for a magnet, and the other methods have spin only where it found one. In a bond or a structure the slab's atoms are marked (s) and the layer's (l), and z is from the slab's highest atom under the layer alone. Atoms count as bonded within 1.22 times the sum of their covalent radii plus 0.1 Å, and hollows of different stacking aren't told apart. Wavenumbers are with the slab held still, so by the reduced mass the stretch of a bond to one of its atoms is too low, by up to about half where that atom is much the lighter. The layer is held still too, so the stretch of a heavy atom's bond to one of its light atoms can be several times too low. The layer's copies are spectators, and whatever the equation names is added to them. Every structure has that same count, which stay whole on the slab but are arranged anew, and its energy is taken against the layer alone, as its own search arranged it, which needn't be the lowest way. What is added can squeeze the spectators into the rest of a small cell, which can cost more than on a wide face at this coverage. Only a metal atom that is added, bare or in a complex, may bond to spectators, and not if one of its ligands is their like. Any other bond to one counts as another species, and so as another step. Whether such a layer would form, or last at a process's temperature, isn't tested here.", "the_layer_alone_in_rev-vdW-DF2": {"copies_by_their_bonds": {"P to 1 Ni": 3}}, "known_errors": ["Against 9 binding energies of H, O and small molecules on Ru, Rh and Ir, derived from measurements, the mean absolute error was 0.33 eV (29% of the mean size) in rev-vdW-DF2, 0.49 (43%) in r²SCAN+rVV10, 0.33 (29%) in optB88-vdW and 0.29 (25%) in RPBE. In rev-vdW-DF2, all of them were too strong. RPBE's error is mostly that of NH₃ and two alkanes, which it binds too weakly or not at all. In rev-vdW-DF2, 7 differences between them of over 0.2 eV (0.61 on average) were 25% off, and 100% had the right sign. So rev-vdW-DF2 missed our pass mark (0.2 eV and 25%, with differences under 50% off and 85% right in sign). Trends between faces are barely tested. No measured case had a halogen, a precursor or a large ligand, or was on Mo or a compound.", "That check is of clean faces. Among spectators only two values were checked, water's binding among O on Ru and CO's barrier to burning among O on Rh (with 0.44 of a layer, against the measured 0.5), and the mean absolute error was 0.18 eV (20% of the mean size) in rev-vdW-DF2, 0.33 (37%) in r²SCAN+rVV10, 0.18 (21%) in optB88-vdW and 0.27 (30%) in RPBE. These are too few for a pass.", "A lower arrangement may exist. A fragment that is no step's reactant has seldom had such a start.", "Of 161 random states and tops on covered faces, a search twice as long from another seed found one lower by over 0.1 eV for 29 (18%), by 1.12 eV at most, and only a higher one for 25. It found one for 1 of the 2 that had none.", "In 14 random cases with no spin in the narrower cells, VASP's r²SCAN+rVV10 gave the saddles' heights over their two ends within 0.008 eV of this program's on average (1.0% of their mean size), and 0.04 eV at worst."], "search": "The learned potential PET-MAD relaxed 56 starts, and then 48 changes to the lowest. The starts brought the free molecule down onto the layer or into a hole in it, or took its poses from the clean face, so a lower form may lie behind a barrier. Another learned potential relaxed the lowest again. DFT relaxed 5 of the proposed structures.", "reaction": "SiH2Cl2(g) → SiH2Cl2*", "its_energy_eV": {"covered": {"rev-vdW-DF2": -0.36, "r²SCAN+rVV10": -0.43, "optB88-vdW": -0.49, "RPBE": 0.49, "range": "0.98 eV, 221% of their mean size (0.13 eV without RPBE)", "signs": "differ, but only by RPBE's"}, "clean": {"rev-vdW-DF2": -0.4, "r²SCAN+rVV10": -0.42, "optB88-vdW": -0.49, "RPBE": 0.21}}, "rise_from_the_clean_face_eV": {"rev-vdW-DF2": 0.04, "r²SCAN+rVV10": -0.01, "optB88-vdW": 0.0, "RPBE": 0.29, "range": "0.30 eV, of values near zero (0.05 eV without RPBE)", "signs": "too near zero to tell"}, "in_rev-vdW-DF2": {"bonded": "it lies clear of the slab", "bonded_on_the_clean_face": "no bond to the slab", "bonds_to_the_slab_Å": "none, and the nearest contact is 2.83 Å", "own_bonds_Å": {"Cl1–Si2": 2.06, "Si2–H3": 1.48, "Si2–H4": 1.49, "Si2–Cl5": 2.05}, "bader_charge_e": 0.01, "bader_charges_e": {"Cl1": -0.73, "Si2": 2.74, "H3": -0.62, "H4": -0.64, "Cl5": -0.73}, "work_function_eV": {"the_layer_alone": 5.04, "with_it": 5.1}, "wavenumbers_cm-1": "31 38 42 61 70 126 182 495 557 606 706 824 902 2140 2222", "to_the_nearest_spectators_Å": ["Si2–F(l) 3.06", "Si2–F(l) 3.29", "Cl1–P(l) 3.82"], "structure_Å": "Cl1 0.00 0.00 3.10; Si2 0.10 -2.05 3.33; H3 1.52 -2.44 3.32; H4 -0.69 -2.65 2.22; Cl5 -0.74 -2.58 5.13; F(l) 0.42 -5.06 2.96; F(l) -3.06 -1.22 2.91; P(l) 3.56 0.89 2.06"}, "run_times": ["a search for a fragment's layers with the learned potential PET-MAD (126 atoms): 3,081 s on 16 vCPUs (AMD EPYC).", "anneals by molecular dynamics, and relaxations with a learned potential, and not DFT (102 atoms): 28 s on one shared H100.", "relaxations with a learned potential, and not DFT, 2 runs (102 to 107 atoms): 1 to 2 s each on one shared H100.", "rev-vdW-DF2 relaxation of a slab in our DFT code, 9 runs (102 to 107 atoms): 90 to 359 s each on 16 vCPUs (AMD EPYC, Intel Xeon).", "rev-vdW-DF2 single point on a slab in our DFT code, with a search for lower electronic states, 4 runs (102 to 107 atoms): 22 to 635 s each on 16 vCPUs (AMD EPYC, Intel Xeon).", "a search for a fragment's poses with the learned potential PET-MAD (95 atoms): 630 s on 16 vCPUs (AMD EPYC).", "a search for a fragment's poses among spectators with the learned potential PET-MAD (107 atoms): 720 s on 16 vCPUs (Intel Xeon).", "r²SCAN+rVV10 single point on a slab in our DFT code, with a search for lower electronic states, 2 runs (102 to 107 atoms): 286 to 429 s each on 16 vCPUs (Intel Xeon).", "optB88-vdW single point on a slab in our DFT code, with a search for lower electronic states, 2 runs (102 to 107 atoms): 172 to 190 s each on 16 vCPUs (Intel Xeon).", "RPBE single point on a slab in our DFT code, with a search for lower electronic states, 2 runs (102 to 107 atoms): 49 to 80 s each on 16 vCPUs (AMD EPYC, Intel Xeon).", "rev-vdW-DF2 force constants of an adsorbate by finite differences in our DFT code (107 atoms): 558 s on 16 vCPUs (AMD EPYC)."]}